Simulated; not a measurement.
{"formula": "C9H17NO6", "space_group": "P2_1", "property": "vacancy", "of": {"defect": "C vacancy", "charge": 0}, "method": {"name": "r²SCAN+rVV10 supercell, relaxed in a fixed cell", "program": "dft", "known_error": "In 25 pure metals the vacancy's energy was 0.3 eV from the measured one on average and up to 1.1 eV off, and five vacancies other than O's in compounds with a gap were 0.2 to 1.1 eV too low; no alloy or metallic compound was checked, and of magnetic compounds only two oxides, whose O vacancies were 0.3 and 0.9 eV too high."}, "notes": ["Only the neutral defect was calculated, though in a crystal with a gap a charged one may cost less.", "An element's sites are numbered in the order in which the structure lists them.", "The remaining notes are on the crystal's structure and ground state.", "The gap in r²SCAN+rVV10 is typically 20 to 30% too narrow, by our tests."], "values": {"formation_energy_with_its_atom_put_in_its_element_eV": null, "element_as": null, "change_of_net_moment_muB": null}, "structure": {"cell": {"a": 4.753, "b": 16.596, "c": 6.528, "beta": 100.17}, "sites": [["C", "2a", -0.0043, 0, 0.2724], ["C", "2a", 0.0178, 0.7551, 0.1664], ["C", "2a", 0.0573, 0.1655, 0.8216], ["C", "2a", 0.1327, 0.9499, 0.6321], ["C", "2a", 0.1987, 0.2051, 0.1763], ["C", "2a", 0.2927, 0.1525, 1.0103], ["C", "2a", 0.2481, 0.9758, 0.4371], ["C", "2a", 0.3817, 0.9345, 0.8086], ["C", "2a", 0.4237, 0.2219, 0.3662], ["H", "2a", 0.0079, 0.1789, 0.2217], ["H", "2a", 0.0471, 0.8136, 0.8837], ["H", "2a", 0.0157, 1.0018, 0.6791], ["H", "2a", 0.0774, 0.2933, 0.7284], ["H", "2a", 0.1276, 0.628, 0.1647], ["H", "2a", 0.1218, 0.1506, 0.6741], ["H", "2a", 0.2319, 0.3979, 0.4794], ["H", "2a", 0.3229, 0.0899, 0.0583], ["H", "2a", 0.2465, 0.7671, 0.1961], ["H", "2a", 0.2765, 0.318, 0.0553], ["H", "2a", 0.2168, 0.4747, 1.0115], ["H", "2a", 0.3376, 0.2575, 0.4811], ["H", "2a", 0.38, 0.9093, 0.2231], ["H", "2a", 0.3805, 0.0296, 0.4763], ["H", "2a", 0.4996, 0.1738, 0.9798], ["H", "2a", 0.395, 0.7548, 0.6746], ["H", "2a", 0.4973, 0.6646, 0.5642], ["O", "2a", 0.0276, 0.4576, 0.8978], ["O", "2a", 0.0444, 0.3815, 0.4025], ["O", "2a", 0.1635, 0.5544, 0.6945], ["O", "2a", 0.3943, 0.8706, 0.9129], ["O", "2a", 0.4158, 0.9127, 0.3743], ["O", "2a", 0.4371, 0.491, 0.1621], ["N", "2a", 0.1015, 0.2805, 0.0537]], "relaxed_in": "r²SCAN+rVV10", "starting_structure": "a measured one from the Crystallography Open Database"}, "ground_state": {"method": "r²SCAN+rVV10", "program": "dft", "energy_above_hull_meV_per_atom": 132, "magnetic_order": "none"}, "notes_on_the_results": {"notes": ["Its energy isn't settled. Of the 133 atoms over 5.1 Å away, it moves 5 by more than the 0.5 Å that is allowed. The largest such move is H's 1.09 Å, so the supercell may be too small for it, or the crystal unstable. In a supercell of 198 atoms that repeats every 8.7 Å, the calculation gave 0.29 eV for the vacancy on C4, against graphite (space group P6_3/mmc). A lone vacancy's energy in this crystal may be very different, so nothing here counts as a value. A learned potential (PET-OMat) gave DFT its first guess.", "The remaining notes are on the crystal's structure and ground state.", "Its volume ends 7% smaller than in the measured structure from which it began. The calculation leaves out thermal and zero-point expansion."]}, "run_times": {"this_property": ["Choice of a supercell: 1 s on 16 vCPUs (AMD EPYC).", "The learned potential PET-OMat, relaxations of a supercell with a vacancy (197 atoms, 9 defect positions): 12 min on 16 vCPUs (AMD EPYC).", "r²SCAN+rVV10 relaxation in a fixed cell, 4 runs (4 k-points): from 37 s (197 atoms, 10 steps) to 81 s (197 atoms, 9 steps) on 16 vCPUs, summing to 4.0 min.", "r²SCAN+rVV10 single point, 10 runs: from 9 s (66 atoms, 12 k-points) to 38 s (197 atoms, 12 k-points) on 16 vCPUs (AMD EPYC), summing to 4.5 min.", "Together these used 5.6 vCPU-hours.", "Its runs, timed or not, include those on the perfect crystal, but not any shared ones behind its element's energy."]}}